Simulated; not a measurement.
{"formula": "HfGeO4", "space_group": "I4_1/a", "property": "the elastic constants, and the bulk, shear and Young's moduli", "method": {"name": "small strains, starting from the crystal as relaxed in optB86b-vdW", "program": "VASP 6.6.1", "run_in": "optB86b-vdW", "as_run": ["VASP strained the relaxed crystal, in optB86b-vdW."], "in_general": "The cell is strained slightly along each independent direction, its atoms are relaxed, and the elastic constants are read from the stresses, in the ground state's own method and magnetic order. The moduli are Hill's means for a dense polycrystal at 0 K. They say how a perfect crystal gives at first, and nothing of when it yields or breaks. Our DFT code, VASP or ABINIT gives the forces and stresses, and our own scripts fit the constants to them. Outside our DFT code they also relax the atoms, and they correct VASP's stress for its cutoff."}, "notes": ["VASP strained the relaxed crystal, in optB86b-vdW."], "structure": {"origin_choice": 2, "cell": {"a": 4.872, "c": 10.529}, "sites": [["Hf", "4a", 0, 0.25, 0.125], ["Ge", "4b", 0, 0.25, 0.625], ["O", "16f", 0.1737, 0.0191, 0.2924]], "relaxed_in": "optB86b-vdW", "starting_structure": "a measured one from the Crystallography Open Database"}, "values": {"bulk_modulus_in_GPa": 229, "shear_modulus_in_GPa": 98, "Young's_modulus_in_GPa": 257}, "notes_on_the_results": {"notes": ["Elastic constants in GPa (atoms relaxed under strains of about 1%, x along a and y in the plane of a and b): C₁₁ = 421, C₁₂ = 175, C₁₃ = 139, C₃₃ = 335, C₄₄ = 79.9, C₆₆ = 101, C₁₆ = 25.7.", "A polycrystal, by Hill's mean: bulk modulus 229 GPa, shear modulus 97.7 GPa, Young's modulus 257 GPa, Poisson's ratio 0.31."]}, "run_times": {"this_calculation": ["The learned potential PET-OMat, finite-difference Hessian to precondition DFT's relaxation, 5 runs (12 atoms): 8 to 9 s each on 4 vCPUs (AMD EPYC), summing to 43 s.", "VASP, optB86b-vdW relaxation in a fixed cell for the elastic constants, 5 runs (12 atoms, 144 k-points): from 2.4 min (2 steps) to 5.0 min (3 steps) on 16 vCPUs, summing to 20 min.", "Together these used 5.4 vCPU-hours."]}}